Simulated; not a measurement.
{"formula": "Li2Sc2TiS6", "space_group": "C2/m", "property": "orbital make-up of the electronic states", "method": {"name": "r²SCAN, with Löwdin's projections of the states", "program": "our DFT code", "known_error": "In our tests on 61 crystals, our DFT code and VASP agreed within 0.05 eV on a centre and 1 point on a share nine times in ten, but another choice of orbitals often changes a share by 10 to 60% of itself, and typically moves a centre by 0.1 eV, or by 0.3 for an early metal's d and 0.7 for a metal's p."}, "notes": ["Our DFT code projects the states on free atoms' orbitals, made orthogonal by Löwdin's method, and our own script averages over energy, so counts and shares are approximate.", "A shell's centre is the mean energy of the middle 80% of its filled states, over all its element's atoms, and its marks are the means around their 10% and 90% points. Its count includes its share of the bonds, so a formally empty shell has one too.", "Energies are from the valence-band top, and states are counted down to −17 eV. A shell may have gaps between its marks, so its centre is a mean and needn't be a level. Weight in a distant band can pull a mark far out, and the centre too.", "The shares of the highest filled and the lowest empty state are means over any states that are degenerate with them. Those within 0.3 eV can differ, since a flatter band nearby can outweigh that state.", "The rest of the states lies in shells that aren't named, such as most elements' outer s, or in no orbital, as between the atoms. Most metals' empty p shells aren't projected on, so their neighbours' counts and shares take in part of that weight.", "The d shell of Sc is wide enough to take in part of the neighbours' states, so its weight in the filled states can be too high.", "The remaining notes are on the crystal's structure and ground state.", "The gap in r²SCAN is typically 20 to 30% too narrow, by our tests."], "structure": {"cell": {"a": 6.299, "b": 10.823, "c": 6.431, "beta": 108.58}, "sites": [["Li", "4g", 0, 0.1653, 0], ["Sc", "4h", 0, 0.3334, 0.5], ["Ti", "2c", 0, 0, 0.5], ["S", "4i", 0.2402, 0, 0.2679], ["S", "8j", 0.2354, 0.1608, 0.7335]], "relaxed_in": "r²SCAN", "starting_structure": "a calculated one from the Alexandria database"}, "values": {"filled_shells": {"Sc 3d": {"electrons_per_atom": 1.6, "centre_eV": null, "lower_mark_eV": null, "upper_mark_eV": -1.3}, "Ti 3d": {"electrons_per_atom": 2.5, "centre_eV": null, "lower_mark_eV": null, "upper_mark_eV": -1.7}, "S 3p": {"electrons_per_atom": 4.8, "centre_eV": -2.35, "lower_mark_eV": -3.9, "upper_mark_eV": -0.9}}, "shares_within_0.3_eV_of_the_valence_band_top_percent": {"S 3p": 95, "Sc 3d": 2, "Ti 3d": 1, "the rest": 2}, "shares_within_0.3_eV_of_the_conduction_band_bottom_percent": {"Ti 3d": 69, "Sc 3d": 13, "S 3p": 12, "the rest": 5}, "shares_of_the_highest_filled_state_percent": {"S 3p": 98, "the rest": 1}, "shares_of_the_lowest_empty_state_percent": {"Ti 3d": 60, "Sc 3d": 21, "S 3p": 12, "the rest": 7}}, "ground_state": {"method": "r²SCAN", "program": "our DFT code", "energy_above_hull_meV_per_atom": 24, "magnetic_order": "none"}, "notes_on_the_results": {"notes": ["Part of Sc 3d lies far down, among the s bands, which pull its lower mark down to −9.5 eV, and can pull its centre too, which comes out at −2.91 eV, so neither is given as a value.", "Part of Ti 3d lies far down, among the s bands, which pull its lower mark down to −7.3 eV, and can pull its centre too, which comes out at −2.90 eV, so neither is given as a value."]}, "run_times": {"this_property": ["Our DFT code, r²SCAN single point with density of states (11 atoms, 100 k-points, 1,089-point k-mesh for the density of states): 35 s on 16 vCPUs (Intel Xeon)."]}}